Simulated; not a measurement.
{"formula": "Ca2BeP2", "space_group": "Cmc2_1", "property": "band gap", "method": {"name": "HSE06, without phonons or spin–orbit coupling, but for the values that name the coupling", "program": "dft", "known_error": "In our tests on 27 semiconductors to which it gave under 1 eV, HSE06 missed the measured gap by 0.2 eV on average."}, "notes": ["HSE06's band edges were sought on its k-mesh, at points where the ground state's bands lie at or near their edges, and where its own levels pointed to a narrower gap. So a place that symmetry doesn't fix is usually taken from those bands, and is only rough.", "Coordinates of k are in the reciprocal axes of the conventional cell."], "caution": "The crystal's structure or ground state is in some doubt; see the notes after the results.", "structure": {"cell": {"a": 3.86, "b": 16.126, "c": 6.817}, "sites": [["Ca", "4a", 0, 0.0236, 0], ["Ca", "4a", 0, 0.2079, 0.2976], ["Be", "4a", 0, 0.3783, 0.0874], ["P", "4a", 0, 0.1594, 0.7177], ["P", "4a", 0, 0.4236, 0.7934]], "relaxed_in": "r²SCAN", "starting_structure": "a calculated one, made by putting other elements into a structure from the Materials Project or the Crystallography Open Database and relaxing it with the learned potential PET-OMat"}, "values": {"band_gap_eV": 0.45, "gap_type": "indirect", "valence_top_at": "Γ", "conduction_bottom_at": "near k = (0.52, 0, 0)", "least_direct_gap_eV": 1.6, "least_direct_gap_at": "near k = (0, 0.39, 0)", "band_gap_with_spin_orbit_eV": 0.44}, "ground_state": {"method": "r²SCAN", "program": "dft", "energy_above_hull_meV_per_atom": 29, "band_gap_eV": 0.12, "magnetic_order": "none"}, "notes_on_the_results": {"notes": ["The gap with spin–orbit coupling is HSE06's, less the 0.01 eV that the coupling takes from the gap in r²SCAN on this structure.", "The remaining notes are on the crystal's structure and ground state.", "The crystal lies 29 meV per atom above another structure of this formula, one from our own calculations in space group Ibam."]}, "run_times": {"this_property": ["HSE06 single point with band energies (10 atoms, 80 k-points, bands at 2 k-points): 20 s on 16 vCPUs (AMD EPYC).", "r²SCAN+SOC single point with band energies (10 atoms, 80 k-points, with a search for the band edges over many further k-points): 35 s on 16 vCPUs (Intel Xeon).", "Together these used 15 vCPU-minutes.", "Of these, the runs added for a study of the band edges with spin–orbit coupling (methods run: r²SCAN+SOC) used 9.3 vCPU-minutes.", "A calculation may also rest on runs that weren't added for it."]}}